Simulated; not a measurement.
{"formula": "CsKHgO2", "space_group": "I4mm", "property": "Bader charges", "method": {"name": "r²SCAN, with Bader's analysis of the density", "program": "our DFT code", "known_error": "In our tests on over 100 crystals, our DFT code's and VASP's mean charges of an element differed by 0.01 e in the median, and by about 0.3 e at most, in perchlorates, where our DFT code's match a calculation with all the electrons."}, "notes": ["A Bader charge is not an oxidation state: in a salt it's usually smaller, and in an alloy it also counts how the atoms share the space.", "Our own script averages the atoms' charges, and gives any maximum of the density on a bond between two like atoms of a non-metal or metalloid to those atoms.", "The values leave out spin–orbit coupling.", "The remaining notes are on the crystal's structure and ground state.", "The gap in r²SCAN is typically 20 to 30% too narrow, by our tests."], "structure": {"cell": {"a": 4.205, "c": 14.334}, "sites": [["Cs", "2a", 0, 0, 0], ["K", "2a", 0, 0, 0.3355], ["Hg", "2a", 0, 0, 0.6671], ["O", "2a", 0, 0, 0.5299], ["O", "2a", 0, 0, 0.8044]], "relaxed_in": "r²SCAN", "starting_structure": "a calculated one from the Open Quantum Materials Database"}, "values": {"mean_charges_e": {"Cs": 0.81, "K": 0.85, "Hg": 0.65, "O": -1.16}, "mean_basin_volumes_Å3": {"Cs": 34.4, "K": 22.3, "Hg": 32.9, "O": 18.4}}, "ground_state": {"method": "r²SCAN", "program": "our DFT code", "energy_above_hull_meV_per_atom": 41, "magnetic_order": "none"}, "run_times": {"this_property": ["Our DFT code, r²SCAN single point with Bader charges (5 atoms, 400 k-points): 15 s on 4 vCPUs (Intel Xeon)."]}}